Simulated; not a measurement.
{"formula": "In6S7", "space_group": "P2_1/m", "property": "relaxed structure and ground state", "method": {"name": "BEEF-vdW", "program": "VASP 6.6.1", "in_general": "The crystal is relaxed with density functional theory in VASP, a plane-wave PAW code, using BEEF-vdW, a nonlocal van der Waals functional that was trained on molecules, solids and surfaces, with spin. DFT starts from a learned potential's guess (PET-MAD or PET-OMat) where that lies near the starting structure, and from the starting structure too where the guess goes far. A few collinear magnetic orders are tried wherever a moment survives, and the relaxation keeps the starting symmetry unless such an order lowers it. All this is at 0 K, for perfectly ordered crystals, without zero-point energy, spin–orbit coupling or a Hubbard U. VASP gives the energies, forces and stresses, and our own optimiser moves the atoms and the cell, with the stress corrected for the finite cutoff."}, "structure": {"cell": {"a": 9.329, "b": 3.972, "c": 17.724, "beta": 102.34}, "sites": [["In", "2e", 0.0224, 0.25, 0.1019], ["In", "2e", 0.0784, 0.25, 0.6247], ["In", "2e", 0.3279, 0.25, 0.9689], ["In", "2e", 0.4831, 0.25, 0.7786], ["In", "2e", 0.6432, 0.25, 0.4532], ["In", "2e", 0.8209, 0.25, 0.686], ["S", "2e", 0.1163, 0.25, 0.8506], ["S", "2e", 0.1694, 0.25, 0.4982], ["S", "2e", 0.2323, 0.25, 0.2301], ["S", "2e", 0.5368, 0.25, 0.0883], ["S", "2e", 0.5603, 0.25, 0.5893], ["S", "2e", 0.746, 0.25, 0.324], ["S", "2e", 0.8312, 0.25, 0.9667]], "relaxed_in": "BEEF-vdW", "starting_structure": "a measured one from the Crystallography Open Database", "before_relaxation": {"space_group": "P2_1/m", "cell": {"a": 9.09, "b": 3.887, "c": 17.192, "beta": 101.95}, "sites": [["In", "2e", 0.0213, 0.25, 0.1044], ["In", "2e", 0.0662, 0.25, 0.6214], ["In", "2e", 0.3281, 0.25, 0.9682], ["In", "2e", 0.4704, 0.25, 0.7747], ["In", "2e", 0.6447, 0.25, 0.4535], ["In", "2e", 0.8181, 0.25, 0.6889], ["S", "2e", 0.1174, 0.25, 0.8461], ["S", "2e", 0.1654, 0.25, 0.4947], ["S", "2e", 0.2403, 0.25, 0.2283], ["S", "2e", 0.5359, 0.25, 0.0895], ["S", "2e", 0.5562, 0.25, 0.5906], ["S", "2e", 0.7563, 0.25, 0.3257], ["S", "2e", 0.8311, 0.25, 0.9675]]}}, "values": {"volume_Å3_per_atom": 24.67, "density_g_per_cm3": 4.73, "formation_energy_eV_per_atom": -0.542, "band_gap_eV": 0.51, "least_direct_gap_eV": 0.51, "magnetic_order": "none"}, "measured": ["Measured at an unlisted temperature: a = 9.090 Å, b = 3.887 Å, c = 17.192 Å and β = 101.95° (Hogg and Duffin, Acta Crystallographica 23, 111, 1967; COD 2310405). The relaxed volume is 8.0% larger. In the measured cell, the relaxed fractional coordinates put every atom within 0.13 Å of its measured place."], "notes_on_the_results": {"notes": ["Relaxed In₆S₇: space group P2_1/m, 26 atoms in the primitive cell, 24.67 Å³ per atom, 4.73 g/cm³", "Neighbours: In1, In3 and In5 have 6 S at 2.55 to 2.86 Å [InS₆ octahedron, uneven bonds, angles 85 to 99°]. In2 and In6 have 3 S at 2.56 to 2.66 Å and 1 In at 2.84 Å [InS₃, with angles of 90, 96, 99 and 100°]. In4 has 7 S at 3.12 to 3.58 Å [1 more S at 3.90 Å]. S1 has 3 In (1 at 2.55 and 2 at 2.61 Å). S2 has 3 In (1 at 2.56 and 2 at 2.66 Å). S3 has 5 In (2 at 2.59, 1 at 2.66 and 2 at 3.35 Å). S4 has 5 In (1 at 2.55, 2 at 2.67 and 2 at 3.12 Å). S5 has 5 In (4 at 2.66 to 2.74 and 1 at 3.58 Å). S6 has 5 In (2 at 2.61, 1 at 2.67 and 2 at 3.19 Å). S7 has 5 In (1 at 2.66, 2 at 2.83 and 2 at 2.86 Å).", "Formation energy: −0.542 eV per atom, from tetragonal In (space group I4/mmm) and orthorhombic S₈ (space group Fddd).", "Magnetism: no moments survive from a start with parallel spins.", "Band gap (BEEF-vdW): 0.51 eV, direct, at the zone-boundary point k = (0, 0, 0.5). Here k is in the reciprocal axes of the conventional cell."]}, "run_times": {"this_calculation": ["The learned potential PET-MAD, first guess at the structure, which DFT may not use (26 atoms): 12 s on 4 vCPUs (Intel Xeon).", "VASP, BEEF-vdW single point (26 atoms, 8 k-points, spin-polarised, light settings): 3.8 min on 32 vCPUs (AMD EPYC).", "The learned potential PET-OMat, finite-difference Hessian to precondition DFT's relaxation, 2 runs (26 atoms): 15 to 20 s each on 4 vCPUs (AMD EPYC).", "VASP, BEEF-vdW relaxation, 2 runs (26 atoms): 12 min (36 k-points, 3 steps) and 13 min (16 k-points, 4 steps) on 32 vCPUs (AMD EPYC).", "VASP, BEEF-vdW single point with band energies (26 atoms, 36 k-points, bands at 100 k-points): 26 min on 32 vCPUs (AMD EPYC).", "Together these used 29 vCPU-hours."]}}